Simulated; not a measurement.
{"title": "On fluorinated MgO(111), with 13.1 F per nm², one Mg atom takes 1 CH₃ in exchange for the surface's halide", "sort": "ligand exchange", "process": "A model of a step in thermal atomic layer etching. Materials and reagents are varied systematically, so this pair needn't be a known or workable etch.", "surface": "fluorinated MgO(111), with 13.1 F per nm². The reacting atom is one of the top Mg atoms, chosen for its bonds to F. It starts with 3 O and 3 F as neighbours, of which no F is terminal.", "notation": "Each energy is that of its equation's right side less the left, so it's negative where energy is released. What isn't in square brackets is a gas.", "series": [{"series": "On fluorides and fluorinated surfaces, a metal atom takes 1 CH₃ in exchange for the surface's halide", "what_changes": "the surface", "here": "fluorinated MgO(111), with 13.1 F per nm²"}, {"series": "On fluorinated MgO(111), with 13.1 F per nm², one Mg atom takes 1 of an anionic ligand in exchange for the surface's halide", "what_changes": "the ligand", "here": "CH₃"}, {"series": "On fluorinated MgO(111), with 13.1 F per nm², one Mg atom takes one CH₃ after another", "what_changes": "their number", "here": 1}], "method": {"slab": "The slab was cut from the bulk crystal, with 3 layers of Mg, of which the lowest is held. Its outer plane is of F. Its back has the same ending, which is held too. For this record DFT relaxed all but the 32 held atoms of the slab's 112 (Mg₄₈O₃₂F₃₂), in a periodic cell of 11.87 by 11.87 Å at 120° (1.22 nm²) that is 27.5 Å high.", "dft": "Plane-wave PAW DFT in our DFT code, with a cutoff of 570 eV (around which the plane waves fade out), the Γ point alone, Gaussian smearing of 0.02 eV and a dipole correction. Each gas is one molecule in a box, at the same cutoff. Structures were converged on r²SCAN+rVV10's own forces, to 0.03 eV/Å unless a doubt says otherwise, by our optimiser, in which a learned potential only chooses the next point. Each energy is then a single point with a search for lower electronic states, magnetic ones included. The values in HSE06-D3(BJ), rev-vdW-DF2, RPBE and ωB97M-V are such single points on r²SCAN+rVV10's structures, and not those methods' own minima or saddles. RPBE has no dispersion term, so can put a state that dispersion binds, as it does a large adsorbed molecule, far too high.", "search": "Each changed surface was searched with the potential PET-MAD-S 1.6, learned from r²SCAN without spin, with D3(BJ) added, in 144 to 480 relaxations from random starts, short hot dynamics, ligands placed anew and hops of anions. Only forms in which every ligand is whole and bonded to the reacting atom, and no other metal atom has moved by over 1.6 Å, were counted. Those counts include a deeper search, from new starts and with more moves of anions, for the surface without its Mg atom and 2 F. The vacancy was also searched without the limit on moves, which gained 0.1 eV at most. Molecules' shapes and spins were searched with the learned potential OrbMol-v2. DFT relaxed the lowest one or few of each, and its own lowest is given. A lower form may exist."}, "known_errors": ["This sort missed our check against the temperatures at which chlorosilanes and TiCl₄ begin to etch fluoride powders, which tests only an order. Over 17 cases, the energy of an atom's whole removal from one flat face in r²SCAN+rVV10 put 28 of 38 like pairs (74%) in the measured order, where the mark was 75% and chance gives 50%. Those cases rest on seven slabs, and no other ligand or sort of surface was tested.", "A search with twice the effort and another seed led DFT to a form of one of the changed surfaces over 0.1 eV lower in 11 of 46 repeated cases (by up to 1.33 eV). Those repeats were made without any deeper search. On halides, slabs with 1.5 to 2.1 times the atoms changed 12 cases' energies by 0.076 eV on average (2.1% of their mean size), and by at most 0.22. VASP, on the same structures and where it found the same total moments, changed 26 cases' energies by 0.035 eV on average (1.3% of their mean size), and by at most 0.18. A finer k-mesh changed 24 cases' energies by 0.007 eV on average (0.2% of their mean size), and by at most 0.08.", "With two or more ligands on the atom, one search alone can miss a far lower form. ", "Molecules and crystals passed our check of the changes between like cases, against measured or tabulated enthalpies, which include the vibrations that these energies lack. r²SCAN+rVV10's mean errors, with their shares of the enthalpies' mean size, were 0.17 eV (5%) for 19 sublimations of halides, 0.10 eV (9%) for 13 gaseous dimers and adducts, 0.31 eV (33%) for 9 gas reactions that each exchange two to four F for Cl (half of it from InF₃ alone) and 0.33 eV (35%) for 4 reactions that form gaseous acetylacetonates. In the first two groups its values mostly lie above the enthalpies. On r²SCAN+rVV10's structures the four shares were 4, 8, 50 and 52% in HSE06-D3(BJ); 11, 10, 39 and 46% in rev-vdW-DF2; 43, 42, 41 and 53% in RPBE; 4, 5, 35 and 24% in ωB97M-V.", "Energies are electronic ones, extrapolated to no smearing, with no zero-point, thermal or entropy terms and no spin–orbit coupling. They hold for this slab and coverage, and the slab's size wasn't varied for this case.", "These are differences between minima. No barrier was calculated, nor any decomposition of the ligands, and each gas is the one written molecule, though some would condense or form larger ones."], "doubts": ["Its metal atoms are sixfold, under a closed layer of bridging F, so it's probably far less reactive than a rough fluorinated surface."], "values": [{"quantity": "energy to take up the last ligand from its acid", "definition": "[the starting surface] + CH₄ → [the surface with 1 CH₃ on its Mg atom and 1 F fewer] + HF", "eV": {"r²SCAN+rVV10": 3.18, "HSE06-D3(BJ)": 2.95, "rev-vdW-DF2": 3.08, "RPBE": 3.2, "ωB97M-V": 3.09}, "agreement": "The 4 methods with dispersion agree on the sign, and span 0.23 eV, or 7% of r²SCAN+rVV10's value. RPBE, without dispersion, has the same sign as r²SCAN+rVV10."}, {"quantity": "energy for the atom to leave with its ligands", "definition": "[the surface with 1 CH₃ on its Mg atom and 1 F fewer] → [the surface without its Mg atom and 2 F] + MgF(CH₃)", "eV": {"r²SCAN+rVV10": 6.02, "HSE06-D3(BJ)": 6.09, "rev-vdW-DF2": 5.17, "RPBE": 3.82, "ωB97M-V": 5.84}, "agreement": "The 4 methods with dispersion agree on the sign, and span 0.92 eV, or 15% of r²SCAN+rVV10's value. RPBE, without dispersion, has the same sign as r²SCAN+rVV10."}, {"quantity": "energy for the atom to leave as its plain halide", "definition": "[the starting surface] → [the surface without its Mg atom and 2 F] + MgF₂", "eV": {"r²SCAN+rVV10": 7.15, "HSE06-D3(BJ)": 7.12, "rev-vdW-DF2": 6.29, "RPBE": 5.1, "ωB97M-V": 6.96}, "agreement": "The 4 methods with dispersion agree on the sign, and span 0.86 eV, or 12% of r²SCAN+rVV10's value. RPBE, without dispersion, has the same sign as r²SCAN+rVV10."}, {"quantity": "energy of the whole removal from this site", "definition": "[the starting surface] + CH₄ → [the surface without its Mg atom and 2 F] + MgF(CH₃) + HF", "eV": {"r²SCAN+rVV10": 9.2, "HSE06-D3(BJ)": 9.04, "rev-vdW-DF2": 8.25, "RPBE": 7.02, "ωB97M-V": 8.92}, "agreement": "The 4 methods with dispersion agree on the sign, and span 0.95 eV, or 10% of r²SCAN+rVV10's value. RPBE, without dispersion, has the same sign as r²SCAN+rVV10."}, {"quantity": "energy to take up the last ligand from another reagent", "definition": "[the starting surface] + Al(CH₃)₃ → [the surface with 1 CH₃ on its Mg atom and 1 F fewer] + AlF(CH₃)₂", "eV": {"r²SCAN+rVV10": 1.01, "HSE06-D3(BJ)": 0.91, "rev-vdW-DF2": 0.98, "RPBE": 1.14, "ωB97M-V": 0.97}, "agreement": "The 4 methods with dispersion agree on the sign, and span 0.10 eV, or 10% of r²SCAN+rVV10's value. RPBE, without dispersion, has the same sign as r²SCAN+rVV10."}, {"quantity": "energy of the whole removal from this site by that reagent", "definition": "[the starting surface] + Al(CH₃)₃ → [the surface without its Mg atom and 2 F] + MgF(CH₃) + AlF(CH₃)₂", "eV": {"r²SCAN+rVV10": 7.03, "HSE06-D3(BJ)": 7.0, "rev-vdW-DF2": 6.15, "RPBE": 4.96, "ωB97M-V": 6.81}, "agreement": "The 4 methods with dispersion agree on the sign, and span 0.88 eV, or 13% of r²SCAN+rVV10's value. RPBE, without dispersion, has the same sign as r²SCAN+rVV10."}], "states": {"about": "All of these are r²SCAN+rVV10's, unless a key names another method. An atom's number is its place in the cell, and a bonded neighbour is any atom within about 1.3 times the sum of the covalent radii. A slab's gap and edges are those of the whole thin slab at its k-points, surface states and underside included, so they aren't the material's own. Where a molecule has no bound empty level, its LUMO is a state of its box. The dipole is the whole cell's, and is positive where its positive end is on top. Numbers differ from state to state. Positions are those of the reacting atom, its ligands and their bonded neighbours, or of the atoms around a vacancy, with the vacuum along +z.", "each": [{"state": "the starting surface", "formula": "Mg₄₈O₃₂F₃₂", "bonded_neighbours_Å": {"Mg81": "F111 1.96, F106 1.96, F107 1.96, O70 2.10, O65 2.10, O69 2.10"}, "bonds_that_tie_it_to_the_surface_Å": {"Mg81": [1.96, 1.96, 1.96, 2.1, 2.1, 2.1]}, "bader_charges_e": {"Mg81": 1.76}, "gap_eV": {"r²SCAN+rVV10": 6.24, "HSE06-D3(BJ)": 7.16}, "band_edges_from_the_vacuum_eV": {"r²SCAN+rVV10": {"highest_filled": -8.13, "lowest_empty": -1.89}, "HSE06-D3(BJ)": {"highest_filled": -8.96, "lowest_empty": -1.8}}, "dipole_e_Å": 0.0, "positions_Å": "O65 2.96 5.14 10.60; O69 5.93 5.14 10.60; O70 4.45 7.71 10.60; Mg81 4.45 6.00 11.82; F106 4.45 4.28 12.78; F107 2.96 6.85 12.78; F111 5.93 6.85 12.78"}, {"state": "the surface with 1 CH₃ on its Mg atom and 1 F fewer", "formula": "Mg₄₈CH₃O₃₂F₃₁", "other_starts_relaxed_by_dft_lie_higher_by_eV": [0.0], "bonded_neighbours_Å": {"Mg81": "F110 1.98, F106 1.98, O65 2.09, O70 2.10, O69 2.13, C112 2.32"}, "bonds_that_tie_it_to_the_surface_Å": {"Mg81": [1.98, 1.98, 2.09, 2.1, 2.13]}, "ligands'_bonds_to_metal_atoms_Å": ["CH₃: C112–Mg81 2.32, C112–Mg82 2.32, C112–Mg93 2.32"], "rise_from_its_starting_place_Å": 0.02, "bader_charges_e": {"Mg81": 1.75, "C112": -0.8, "sum over the ligands": -0.8}, "gap_eV": {"r²SCAN+rVV10": 5.82, "HSE06-D3(BJ)": 6.56}, "band_edges_from_the_vacuum_eV": {"r²SCAN+rVV10": {"highest_filled": -7.54, "lowest_empty": -1.71}, "HSE06-D3(BJ)": {"highest_filled": -8.17, "lowest_empty": -1.62}}, "dipole_e_Å": 0.1, "positions_Å": "O65 2.96 5.15 10.61; O69 5.93 5.14 10.60; O70 4.44 7.71 10.61; Mg81 4.43 6.01 11.84; Mg82 2.97 8.54 11.84; Mg93 1.50 6.01 11.84; F106 4.46 4.25 12.77; F110 5.95 6.86 12.78; C112 2.96 6.85 13.43; H113 2.06 6.47 13.93; H114 3.75 6.26 13.93; H115 3.08 7.82 13.93"}, {"state": "CH₄", "formula": "CH₄", "bonded_neighbours_Å": {"H1": "C2 1.09"}, "bader_charges_e": {"H1": -0.01, "C2": 0.02}}, {"state": "HF", "formula": "HF", "bonded_neighbours_Å": {"H1": "F2 0.92"}, "bader_charges_e": {"H1": 0.72, "F2": -0.72}}, {"state": "the surface without its Mg atom and 2 F", "formula": "Mg₄₇O₃₂F₃₀", "bonded_neighbours_Å": {"F105": "Mg81 1.89, Mg92 1.89", "O69": "Mg83 1.99, Mg84 1.99, Mg61 2.05, Mg57 2.08, Mg62 2.09", "O70": "Mg85 1.98, Mg63 2.01, Mg62 2.04, Mg81 2.06, Mg58 2.07", "O65": "Mg95 1.98, Mg53 2.01, Mg57 2.04, Mg92 2.06, Mg58 2.07", "Mg85": "F109 1.94, F99 1.99, O70 1.98, O75 2.00, O74 2.05", "Mg95": "F101 1.94, F100 1.99, O65 1.98, O80 2.00, O68 2.05", "Mg84": "F108 1.96, F98 1.97, O69 1.99, O73 2.00, O74 2.03", "Mg83": "F108 1.96, F104 1.97, O69 1.99, O72 2.00, O68 2.03"}, "gap_eV": {"r²SCAN+rVV10": 4.98, "HSE06-D3(BJ)": 6.04}, "dipole_e_Å": 0.24, "positions_Å": "O65 2.88 5.07 10.55; O69 6.02 5.09 10.58; O70 4.47 7.81 10.55; Mg83 6.01 3.43 11.68; Mg84 7.45 5.92 11.68; Mg85 5.87 8.64 11.68; Mg95 2.87 3.44 11.68; F105 2.88 6.90 12.90"}, {"state": "MgF(CH₃)", "formula": "MgCH₃F", "bonded_neighbours_Å": {"Mg1": "F2 1.76, C3 2.07"}, "bader_charges_e": {"Mg1": 1.66, "F2": -0.9, "C3": -0.7}, "homo_lumo_gap_eV": {"r²SCAN+rVV10": 5.24, "HSE06-D3(BJ)": 5.74}, "positions_Å": "Mg1 7.93 8.56 7.43; F2 6.45 8.90 6.54; C3 9.66 8.16 8.48; H4 10.55 8.51 7.94; H5 9.67 8.66 9.45; H6 9.80 7.10 8.66"}, {"state": "MgF₂", "formula": "MgF₂", "bonded_neighbours_Å": {"Mg1": "F3 1.74, F2 1.74"}, "bader_charges_e": {"Mg1": 1.78, "F3": -0.89}}, {"state": "Al(CH₃)₃", "formula": "AlC₃H₉", "bonded_neighbours_Å": {"Al1": "C2 1.95, C10 1.95, C6 1.95"}, "bader_charges_e": {"Al1": 2.35, "C10": -0.75}}, {"state": "AlF(CH₃)₂", "formula": "AlC₂H₆F", "bonded_neighbours_Å": {"Al1": "F2 1.66, C3 1.94, C7 1.94"}, "bader_charges_e": {"Al1": 2.41, "F2": -0.89, "C7": -0.77}}]}, "run_times": ["r²SCAN+rVV10 relaxation in our DFT code, with the learned potential PET-MAD choosing the steps, 5 runs (109 to 115 atoms): 43 to 123 s each on 16 vCPUs (AMD EPYC, AMD EPYC 9755, Intel Xeon).", "r²SCAN+rVV10 single point in our DFT code, with a search for lower electronic states, 5 runs (109 to 115 atoms): 49 to 152 s each on 16 vCPUs (AMD EPYC, Intel Xeon, Intel Xeon 6975P-C).", "search for low forms with the learned potential PET-MAD and D3(BJ), 6 runs (109 to 115 atoms): 952 to 3,581 s each on 16 vCPUs (AMD EPYC, Intel Xeon).", "rev-vdW-DF2 single point in our DFT code, with a search for lower electronic states, 4 runs (109 to 115 atoms): 35 to 61 s each on 16 vCPUs (AMD EPYC, AMD EPYC 9755, Intel Xeon).", "RPBE single point in our DFT code, with a search for lower electronic states, 4 runs (109 to 115 atoms): 25 to 41 s each on 16 vCPUs (AMD EPYC, Intel Xeon).", "HSE06-D3(BJ) single point in our DFT code, with a search for lower electronic states, 4 runs (109 to 115 atoms): 13 to 25 s each on one H100.", "ωB97M-V single point in our DFT code, with a search for lower electronic states, 4 runs (109 to 115 atoms): 22 to 30 s each on one H100.", "search for a molecule's low forms with the learned potential OrbMol-v2, 6 runs (2 to 13 atoms): 12 to 19 s each on 8 vCPUs (AMD EPYC, Intel Xeon).", "r²SCAN+rVV10 relaxation of a molecule in our DFT code, with the learned potential OrbMol-v2 choosing the steps, 6 runs (2 to 13 atoms): 12 to 37 s each on 16 vCPUs (AMD EPYC).", "r²SCAN+rVV10 single point of a molecule in our DFT code, with a search for lower electronic states, 6 runs (2 to 13 atoms): 31 to 60 s each on 8 vCPUs (AMD EPYC).", "rev-vdW-DF2 single point of a molecule in our DFT code, with a search for lower electronic states, 6 runs (2 to 13 atoms): 17 to 50 s each on 8 vCPUs (AMD EPYC).", "RPBE single point of a molecule in our DFT code, with a search for lower electronic states, 6 runs (2 to 13 atoms): 9 to 29 s each on 8 vCPUs (AMD EPYC).", "HSE06-D3(BJ) single point of a molecule in our DFT code, with a search for lower electronic states, 6 runs (2 to 13 atoms): 19 to 55 s each on 8 vCPUs (AMD EPYC).", "ωB97M-V single point of a molecule in our DFT code, with a search for lower electronic states, 3 runs (2 to 5 atoms): 62 to 72 s each on 8 vCPUs (AMD EPYC).", "a run of our DFT code that needed more memory, 3 runs (6 to 13 atoms): 31 to 85 s each on 8 vCPUs (AMD EPYC).", "ωB97M-V single point of a molecule in our DFT code, with a search for lower electronic states, 3 runs (6 to 13 atoms): 19 to 22 s each on one H200."]}